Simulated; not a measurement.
{"formula": "EuO", "space_group": "Fm-3m", "property": "a first look at the mean thermal expansion and, from orthorhombic up, each axis's", "method": {"name": "quasi-harmonic phonons in a learned potential, starting from the crystal as relaxed in r²SCAN", "program": "the learned potential PET-OMat", "settings": {"potential": "PET-OMat"}, "run_in": "PET-OMat", "by_quantity": ["bulk modulus: PET-OMat, Reuss's bound at 300 K, on a structure that the potential relaxed and DFT didn't", "Grüneisen parameter, linear thermal expansion: PET-OMat, quasi-harmonic to first order, on a structure that the potential relaxed and DFT didn't, at 300 K", "heat capacity: PET-OMat, quasi-harmonic to first order, at constant pressure, on a structure that the potential relaxed and DFT didn't, at 300 K", "mean linear thermal expansion: PET-OMat, quasi-harmonic to first order, on a structure that the potential relaxed and DFT didn't"], "in_general": "The potential, not DFT, relaxes the crystal, whose phonons are calculated with it pulled and pushed. Grüneisen's relation gives the expansion, at the volume of 0 K. A potential's phonons can change erratically with strain. Which axis expands most is often wrong. The potential gives the forces and stresses. Our own scripts relax the crystal and take its compliance and force constants by finite differences, phonopy interpolates those, and the scripts sum over the modes.", "caveats": ["The ground state's runs didn't search the filling of the open d or f shell, so a state of lower energy, perhaps with a gap, may have been missed.", "This first-order formula was chosen here over the full quasi-harmonic one because it matched measured expansions better, and this crystal may have been among those compared."]}, "notes": ["Thermal expansion, quasi-harmonic to first order, in the learned potential PET-OMat, which learned PBE. The potential itself relaxed the crystal, to 16.40 Å³ per atom, and every value here is for that structure, which DFT didn't relax. The phonons are on a dense mesh, with the crystal pulled and pushed a little. It leaves out electrons, spins, defects, melting and other changes of phase, and any anharmonicity beyond the modes' shift with strain. PET-OMat takes no spins as input, and learned mostly from parallel ones."], "values": {"mean_linear_thermal_expansion_at_300_K_by_a_learned_potential_in_10⁻⁶/K": 15.2, "mean_linear_thermal_expansion_from_300_to_1000_K_by_a_learned_potential_in_10⁻⁶/K": 16.1, "mean_Grüneisen_parameter_at_300_K_by_a_learned_potential": 1.78, "thermal_pressure_coefficient_at_300_K_by_a_learned_potential_in_MPa/K": 4.12, "Reuss_bulk_modulus_at_300_K_by_a_learned_potential_in_GPa": "90.6 (and 90.8 at 0 K without vibrations)", "heat_capacity_at_constant_pressure_at_300_K_by_a_learned_potential_in_J/(K·mol_of_atoms)": 23.6, "thermal_expansion_along_a_at_300_K_by_a_learned_potential_in_10⁻⁶/K": 15.2, "thermal_expansion_along_b_at_300_K_by_a_learned_potential_in_10⁻⁶/K": 15.2, "thermal_expansion_along_c_at_300_K_by_a_learned_potential_in_10⁻⁶/K": 15.2}, "structure": {"cell": {"a": 5.047}, "sites": [["Eu", "4a", 0, 0, 0], ["O", "4b", 0.5, 0.5, 0.5]], "relaxed_in": "r²SCAN", "starting_structure": "a measured one from the Crystallography Open Database"}, "notes_on_the_results": {"notes": ["At 300 K the mean linear coefficient is 15.2 × 10⁻⁶/K. The mean coefficient is 8.9 at 100 K, 13.7 at 200 K, 15.7 at 400 K, 16.0 at 500 K, 16.3 at 700 K and 16.4 at 1000 K, and averages 16.1 from 300 to 1000 K. The modes and the stiffness are kept as at 0 K, so a real crystal's coefficient usually rises further when hot.", "At 300 K the coefficient is the mean Grüneisen parameter, 1.78, times the heat capacity, 2.32 J/(K cm³), over three times the bulk modulus, 90.7 GPa by Reuss's bound, all at the volume that zero-point motion gives at 0 K. The first two multiply to the thermal pressure coefficient, by which the pressure rises at fixed volume: 4.12 MPa/K.", "The lower half of the modes, at 102 cm⁻¹ on average and with 99% of their kinetic energy on Eu, have a Grüneisen parameter of 1.47, and add 6.6 × 10⁻⁶/K to the mean coefficient. For the upper half (273 cm⁻¹, 99% on O) those are 2.14 and 8.5.", "Zero-point motion changes the static crystal's volume by +0.72%, and warming to 300 K by a further +0.91%. That takes the bulk modulus from the static crystal's 90.8 GPa to 90.6. The heat capacity at 300 K is 23.0 J/(K·mol of atoms) at constant volume, and 23.6 at constant pressure."]}, "run_times": {"this_calculation": ["The learned potential PET-OMat, relaxation (2 atoms): 11 s on 4 vCPUs (AMD EPYC).", "The learned potential PET-OMat, relaxation, and quasi-harmonic phonons in supercells (2-atom unit cell): 30 s on 4 vCPUs (AMD EPYC).", "Together these used 2.7 vCPU-minutes."]}}